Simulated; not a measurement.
{"formula": "Yb2PtGe6", "space_group": "Amm2", "property": "Bader charges", "method": {"name": "r²SCAN, with Bader's analysis of the density", "program": "our DFT code", "known_error": "In our tests on over 100 crystals, our DFT code's and VASP's mean charges of an element differed by 0.01 e in the median, and by about 0.3 e at most, in perchlorates, where our DFT code's match a calculation with all the electrons."}, "notes": ["Sites are numbered by element in the order of the structure's list, and are given only where an element's atoms differ by 0.05 e or more.", "A Bader charge is not an oxidation state: in a salt it's usually smaller, and in an alloy it also counts how the atoms share the space.", "Our own script averages the atoms' charges, and gives any maximum of the density on a bond between two like atoms of a non-metal or metalloid to those atoms.", "Electrons between the atoms, as in an electride, count as an atom's unless the density has a maximum there.", "The values leave out spin–orbit coupling.", "The remaining notes are on the crystal's structure and ground state.", "r²SCAN binds trivalent Yb too weakly, by about 0.6 eV for each Yb atom beyond its usual error, and divalent YbCl₂ by 0.4, in our tests against measurement. It also puts Yb's filled 4f levels too high, which narrows the gap of a compound of divalent Yb or closes it."], "caution": "The crystal's structure or ground state is in some doubt; see the notes after the results.", "structure": {"cell": {"a": 4.13, "b": 3.98, "c": 22.077}, "sites": [["Yb", "2a", 0, 0, 0], ["Yb", "2a", 0, 0, 0.3374], ["Pt", "2b", 0.5, 0, 0.5576], ["Ge", "2a", 0, 0, 0.622], ["Ge", "2a", 0, 0, 0.734], ["Ge", "2b", 0.5, 0, 0.1251], ["Ge", "2b", 0.5, 0, 0.2371], ["Ge", "2b", 0.5, 0, 0.4473], ["Ge", "2b", 0.5, 0, 0.8795]], "relaxed_in": "r²SCAN", "starting_structure": "a calculated one from the Materials Project"}, "values": {"mean_charges_e": {"Yb": 1.45, "Pt": -1.29, "Ge": -0.27}, "charges_of_unlike_sites_e": {"Yb1": 1.5, "Yb2": 1.4, "Ge1": 0.12, "Ge2": -0.22, "Ge3": 0.19, "Ge4": -0.25, "Ge5": -0.64, "Ge6": -0.8}, "mean_basin_volumes_Å3": {"Yb": 16.0, "Pt": 23.0, "Ge": 21.1}}, "ground_state": {"method": "r²SCAN", "program": "our DFT code", "energy_above_hull_meV_per_atom": 112, "magnetic_order": "none"}, "notes_on_the_results": {"notes": ["The remaining notes are on the crystal's structure and ground state.", "Spin–orbit coupling takes the ground state's density of states at the Fermi level from 0.62 to 1.25 per eV per atom. So large a change may come from a sharp peak, and is then unreliable."]}, "run_times": {"this_property": ["Our DFT code, r²SCAN single point with Bader charges (9 atoms, 560 k-points): 1.7 min on 4 vCPUs (AMD EPYC)."]}}